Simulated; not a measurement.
{"formula": "YCuO2", "space_group": "R-3m", "property": "relaxed structure and formation energy", "method": {"name": "r²SCAN", "program": "dft", "known_error": "On oxides and halides in our tests, it missed measured formation enthalpies by 0.07 eV per atom and volumes by 1% on average. Its competing phases and elements may have used one too. Put on one zero, their energies agreed within 0.13 meV per atom in nine of ten, but about one magnetic run in fifty ended in another state."}, "notes": ["A learned potential took the relaxation's first steps, and DFT finished it. No distortion of lower symmetry was looked for, except any that an order of spins or orbitals brings, so the crystal may be unstable against one.", "The hull is built from a list of measured and predicted phases of these elements, in the same method. Most of those were relaxed by a learned potential and then loosely by DFT, which in a few left the potential's cell as it was.", "In our tests the cohesive energies of 22 transition metals missed by 0.4 eV per atom on average, and a compound carries its elements' errors in proportion.", "The formation energy is relative to hcp Y (ferromagnetic in r²SCAN, unlike the real metal; the moments lower that metal by about 40 meV per Y atom), fcc Cu and O₂ molecules.", "r²SCAN binds monovalent Cu in oxides too weakly against divalent Cu and the metal, by about 0.1 eV for each Cu atom in our test against measurement. So it makes Cu₂O unstable against CuO and Cu, though the real one is stable.", "r²SCAN puts Cu's and Ag's filled d levels too high, so such a compound's gap is typically 0.8 to 1.5 eV too narrow, and can close."], "values": {"formation_energy_eV_per_atom": -2.591, "energy_above_hull_meV_per_atom": 21, "cohesive_energy_eV_per_atom": 6.02, "band_gap_eV": 2.92, "gap_is_direct": false, "least_direct_gap_eV": 2.95, "density_g_per_cm3": 5.0, "volume_Å3_per_atom": 15.31, "magnetic_order": "none", "dimensions_of_bonding": 3, "is_polar": false, "nearest_neighbours_Å": {"Cu–O": 1.81, "Y–O": 2.28}, "neighbours": {"Y": "6 O at 2.28 Å [YO₆ octahedron, angles 79 to 101°]", "Cu": "2 O at 1.81 Å (180° apart)", "O": "1 Cu at 1.81 Å and 3 Y at 2.28 Å"}, "shortest_distances_of_other_pairs_Å": {"Y–Cu": 3.49, "Y–Y": 3.53, "Cu–Cu": 3.53}, "lowest_mixture_of_other_formulas": [{"formula": "Y2O3", "space_group": "Ia-3", "share_of_atoms": 0.625, "formation_energy_eV_per_atom": -3.871, "structure_is_from": "the Materials Project"}, {"formula": "CuO", "space_group": "C2/c", "share_of_atoms": 0.25, "formation_energy_eV_per_atom": -0.771, "structure_is_from": "the Materials Project"}, {"formula": "Cu", "share_of_atoms": 0.125}], "energy_above_that_mixture_meV_per_atom": 21}, "measured": ["Measured on CuYO2 (phase not stated): optical gap 3.5 eV."], "structure": {"cell": {"a": 3.533, "c": 17}, "sites": [["Y", "3a", 0, 0, 0], ["Cu", "3b", 0, 0, 0.5], ["O", "6c", 0, 0, 0.3936]], "relaxed_in": "r²SCAN", "before_relaxation": {"source": "a calculated one from the Materials Project", "space_group": "R-3m", "cell": {"a": 3.531, "c": 17.018}, "sites": [["Y", "3a", 0, 0, 0], ["Cu", "3b", 0, 0, 0.5], ["O", "6c", 0, 0, 0.3936]]}}, "notes_on_the_results": {"notes": ["Through its 6 O, Y shares edges with 6 Y. That count leaves out Cu.", "Another structure of this formula, one from the Materials Project in space group P6_3/mmc, lies 1 meV per atom below the crystal, which counts as a tie, and has nearly the same volume.", "The relaxed crystal is itself among the listed phases, one from the Materials Project, and the Materials Project or the COD lists a sample in its space group.", "No moments survive from a start with parallel spins.", "The band gap is indirect, from a point near k = (0.36, 0.29, 0.5) to the zone-boundary point k = (0.5, 0, 0.5). The least direct gap lies at the zone-boundary point k = (0.5, 0, 0.5). Here k is in the reciprocal axes of the conventional cell."]}, "run_times": {"relaxation_and_ground_state": ["r²SCAN single point, 2 runs (4 atoms): 5 s (196 k-points, spin-polarised) and 6 s (784 k-points) on 4 vCPUs (Intel Xeon).", "r²SCAN relaxation (4 atoms, 196 k-points, 5 steps): 4 s on 4 vCPUs (AMD EPYC).", "r²SCAN single point with band energies, 2 runs (4 atoms, 196 k-points): 3 s (bands at 21 k-points) and 4 s (bands at 99 k-points) on 4 vCPUs.", "Together these used 88 vCPU-seconds."]}}